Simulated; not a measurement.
{"material": "amorphous Ge₁₃S₆₁Se₂₆", "family": "infrared chalcogenide glasses", "design": {"base": "S", "second": "Ge", "second_percent": 13, "third": "Se", "third_percent": 26, "fourth": null, "fourth_percent": 0}, "nominal_atomic_percent": {"Ge": 13.0, "S": 61.0, "Se": 26.0}, "method": "One cell of this glass, which learned potentials quenched from the melt and DFT then relaxed. One cell's values scatter about the glass's. The melts were cooled under a load, which was chosen to bring six trial glasses near their measured densities. So fast a quench leaves more disorder than a real glass has, and the composition may really crystallise or unmix. VASP then calculated the cells in r²SCAN+rVV10 at one k-point, without spin. A cell counts as relaxed if no force is over 0.15 eV/Å. A learned potential proposes how the ions follow a strain or a field, and directions in which it slides are pinned. That can leave one cell's modulus a fifth too high. The moduli are Voigt's averages, an upper bound. Neighbours are counted within 0.4 Å of the sum of their covalent radii but not across four-membered rings, and their means are over the atoms. The mean bond length averages each kind of bond's median. The formation energy is from the elements' crystals and molecules, whose runs had their own cutoff and k-meshes, with no correction. The electrons' responses are plain r²SCAN's. The spectrum is of independent electrons on a finer mesh, with the empty bands raised by HSE06's shift. Tauc's line is fitted where α is 100,000 to 400,000 per cm. The index is at 1550 nm, from that spectrum alone. The index leaves out the defects' absorption, below the Tauc gap or under 0.25 eV in r²SCAN. A nearly gapless cell's index can be a fifth from the others'.", "check_against_measurements": {"summary": "Against measurements on chalcogenide films and glasses, this method's mean error, and its root-mean-square error in a change, were: density 3% low and 4% (32 cases, and 1 with no value); Young's modulus 14% low and 20% (32 cases); index 7% high and 11% (18 cases); dielectric constant κ 4% high and 24% (8 cases, and 2 with no value); Tauc gap 22% low and 29% (27 cases). Over amorphous materials of all sorts, they were 1% high and 2% for 50 bond lengths, and 1% high and 13% for 53 coordination numbers. Between like materials the Tauc gap did no better than predicting no change. There were too few cases to judge dielectric constant κ. No formation energy or thermal conductivity was compared.", "properties": {"density": {"bar": "met", "least_change_taken_as_resolved": "10%"}, "Young's modulus": {"bar": "missed, with an error in a change of 20%, against a bar of 13% and 44% for predicting no change", "least_change_taken_as_resolved": "22%"}, "refractive index": {"bar": "missed, with an error in a change of 11%, against a bar of 3.5% and 22% for predicting no change", "least_change_taken_as_resolved": "13%"}, "mean bond length": {"bar": "missed, with an error in a change of 2.7% among films, against a bar of 2% and 22% for predicting no change", "least_change_taken_as_resolved": "4%"}, "mean coordination number": {"bar": "missed, with an error in a change of 13% (15% among films), against a bar of 10% and 69% for predicting no change", "least_change_taken_as_resolved": "17%"}}, "failed": {"Tauc gap, between like materials": "an error in a change of 29%, against a bar of 9% and 24% for predicting no change"}}, "atoms_in_the_cell": {"Ge": 13, "S": 61, "Se": 26}, "density_g_per_cm3": 2.887, "youngs_modulus_gpa": 11.409, "mean_coordination": 2.26, "mean_bond_length_angstrom": 2.212, "formation_energy_ev_per_atom": -0.035, "static_dielectric_constant": 5.634, "refractive_index": 2.186, "bulk_modulus_gpa": 8.873, "shear_modulus_gpa": 4.437, "electronic_dielectric_constant": 4.832, "hse06_gap_between_levels_at_gamma_ev": 2.327, "failures": [], "structure_from_the_learned_potential": {"cubic_cell_side_angstrom": 14.182, "positions_angstrom": {"Ge": [[10.581, 7.054, 11.073], [1.629, 2.307, 13.876], [14.033, 12.196, 9.293], [4.441, 12.179, 1.999], [9.144, 8.123, 13.409], [1.069, 8.076, 3.977], [9.811, 5.85, 1.69], [7.892, 6.061, 7.363], [5.765, 8.789, 13.152], [1.212, 11.365, 2.805], [3.841, 10.154, 4.634], [6.17, 8.878, 7.133], [1.767, 0.297, 1.776]], "S": [[4.82, 0.933, 8.499], [0.008, 8.011, 12.237], [10.62, 3.654, 4.343], [9.217, 0.154, 4.398], [13.651, 13.524, 11.047], [7.889, 14.022, 7.5], [0.012, 8.97, 8.917], [0.963, 5.723, 9.847], [4.175, 2.61, 11.619], [8.772, 6.286, 12.204], [7.703, 3.824, 7.054], [5.572, 11.062, 3.586], [4.32, 10.04, 6.79], [11.955, 5.272, 11.143], [0.439, 8.611, 6.046], [5.326, 7.688, 8.807], [11.022, 8.769, 12.444], [9.208, 7.995, 1.427], [0.704, 9.874, 12.809], [5.181, 12.284, 12.701], [0.181, 6.764, 13.902], [0.601, 5.922, 3.573], [0.071, 5.315, 5.525], [7.732, 9.784, 13.015], [7.807, 10.277, 7.673], [7.012, 7.369, 5.735], [6.012, 12.207, 0.372], [11.864, 14.087, 7.2], [0.077, 13.268, 2.604], [3.508, 3.416, 6.323], [5.904, 13.492, 7.973], [11.963, 1.778, 8.023], [12.937, 10.294, 9.862], [2.1, 11.506, 4.835], [12.719, 1.225, 13.308], [13.727, 13.225, 7.314], [1.862, 9.461, 9.615], [10.127, 6.313, 7.598], [8.23, 14.128, 2.687], [11.557, 10.077, 5.986], [9.504, 3.407, 9.84], [7.634, 0.582, 11.371], [1.131, 2.424, 1.871], [9.188, 11.735, 10.212], [3.306, 8.111, 3.893], [8.5, 12.993, 5.852], [9.683, 2.728, 13.301], [7.666, 3.142, 8.995], [11.543, 5.284, 0.383], [13.493, 11.051, 13.708], [3.817, 3.885, 10.064], [5.272, 8.428, 1.113], [12.759, 6.927, 0.908], [2.702, 11.078, 1.184], [2.022, 0.103, 13.751], [7.041, 6.69, 9.337], [3.344, 7.164, 12.718], [6.627, 5.497, 2.566], [6.995, 4.346, 4.206], [12.415, 3.046, 3.654], [12.611, 8.258, 5.955]], "Se": [[10.421, 5.847, 3.991], [8.825, 12.893, 11.966], [13.084, 5.392, 9.245], [7.379, 10.421, 9.873], [10.381, 8.043, 8.919], [11.146, 1.773, 0.515], [3.422, 7.203, 0.754], [13.997, 9.48, 2.516], [12.291, 12.24, 12.219], [3.804, 0.053, 2.955], [1.774, 3.649, 9.303], [7.935, 4.532, 1.054], [5.902, 2.483, 3.825], [4.184, 10.328, 12.257], [7.765, 1.579, 13.283], [2.108, 11.544, 8.845], [10.198, 10.053, 4.302], [13.913, 2.981, 12.635], [11.033, 11.629, 2.614], [9.055, 12.151, 1.656], [3.636, 3.554, 13.545], [3.701, 3.264, 4.163], [10.815, 1.615, 9.937], [14.012, 3.181, 5.255], [5.432, 6.623, 12.186], [3.121, 1.372, 7.109]]}}, "structure_relaxed_by_dft": {"cubic_cell_side_angstrom": 14.177, "positions_angstrom": {"Ge": [[10.61, 7.004, 11.035], [1.524, 2.28, 13.825], [13.986, 12.103, 9.495], [4.475, 12.224, 2.023], [9.158, 8.164, 13.338], [1.189, 8.068, 4.021], [9.779, 5.935, 1.607], [7.772, 6.117, 7.366], [5.795, 8.77, 13.099], [1.235, 11.359, 2.835], [3.872, 10.272, 4.711], [6.139, 8.98, 7.193], [1.766, 0.305, 1.772]], "S": [[4.618, 0.359, 8.171], [0.019, 8.017, 12.389], [10.558, 3.664, 4.157], [9.156, 0.28, 4.055], [13.297, 13.446, 11.149], [7.735, 0.197, 7.112], [0.165, 8.939, 8.946], [0.981, 5.744, 9.62], [4.133, 2.612, 11.617], [8.783, 6.282, 12.187], [7.538, 3.862, 7.097], [5.617, 11.163, 3.66], [4.285, 10.166, 6.882], [12.046, 5.278, 11.103], [0.553, 8.532, 6.106], [5.351, 7.868, 8.95], [11.056, 8.76, 12.374], [9.268, 8.104, 1.375], [0.688, 9.867, 12.991], [5.201, 12.248, 12.686], [0.23, 6.677, 13.958], [0.992, 5.866, 3.634], [0.097, 5.294, 5.463], [7.739, 9.831, 12.929], [7.943, 10.236, 7.583], [6.798, 7.386, 5.762], [6.033, 12.273, 0.367], [11.964, 14.05, 7.293], [0.072, 13.245, 2.584], [3.434, 3.272, 6.383], [5.869, 13.316, 7.176], [12.036, 1.754, 8.079], [12.972, 10.125, 9.923], [2.082, 11.569, 4.88], [12.567, 1.072, 13.414], [13.814, 13.175, 7.514], [1.932, 9.445, 9.789], [10.037, 6.311, 7.534], [8.013, 13.774, 2.592], [11.603, 9.881, 6.116], [9.548, 3.502, 9.775], [7.496, 0.683, 11.406], [1.088, 2.427, 1.848], [9.252, 12.004, 10.027], [3.422, 8.215, 3.944], [8.867, 13.337, 5.824], [9.592, 2.761, 13.342], [7.641, 3.263, 9.06], [11.487, 5.328, 0.287], [13.437, 11.042, 13.839], [3.809, 3.802, 9.989], [5.347, 8.434, 1.088], [12.842, 6.752, 1.037], [2.764, 11.049, 1.236], [2.035, 0.092, 13.742], [7.045, 6.79, 9.377], [3.32, 7.204, 12.75], [6.691, 5.617, 2.663], [7.127, 4.364, 4.205], [12.385, 3.095, 3.506], [12.725, 8.122, 6.024]], "Se": [[10.4, 5.876, 3.907], [8.868, 13.063, 11.837], [13.082, 5.415, 9.125], [7.705, 10.352, 9.816], [10.376, 8.003, 8.892], [11.019, 1.819, 0.58], [3.424, 7.305, 0.8], [14.03, 9.445, 2.592], [12.103, 12.023, 12.344], [3.793, 0.099, 2.972], [1.717, 3.594, 9.354], [7.847, 4.684, 1.019], [5.927, 2.547, 3.847], [4.153, 10.312, 12.316], [7.692, 1.567, 13.364], [2.133, 11.604, 9.212], [10.235, 9.849, 4.431], [13.757, 2.748, 12.553], [11.034, 11.585, 2.88], [9.212, 11.933, 1.614], [3.451, 3.633, 13.46], [3.752, 3.334, 4.218], [10.771, 1.677, 9.956], [13.9, 3.184, 5.166], [5.365, 6.596, 12.168], [2.952, 1.182, 6.919]]}}, "run_times": ["melt and quench on a learned NEP in LAMMPS, and an anneal on PET-MAD-S 1.6, 6 runs (100 atoms): 959 to 1,061 s each on 4 vCPUs (AMD EPYC).", "r²SCAN+rVV10 relaxation in VASP, 6 runs (100 atoms): 614 to 1,530 s each on 16 vCPUs (AMD EPYC, Intel Xeon).", "r²SCAN response to a field in VASP, 4 runs (100 atoms): 1,880 to 3,095 s each on 16 vCPUs (AMD EPYC).", "r²SCAN+rVV10 force constants in VASP, 4 runs (100 atoms): 489 to 1,045 s each on 16 vCPUs (AMD EPYC, Intel Xeon).", "r²SCAN+rVV10 elastic constants in VASP, 6 runs (100 atoms): 709 to 1,262 s each on 16 vCPUs (AMD EPYC, Intel Xeon).", "HSE06 levels in VASP, 4 runs (100 atoms): 151 to 229 s each on 16 vCPUs (AMD EPYC, Intel Xeon).", "r²SCAN optical spectrum in VASP, 4 runs (100 atoms): 396 to 892 s each on 16 vCPUs (AMD EPYC, Intel Xeon)."]}